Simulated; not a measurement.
{"formula": "KLi6ZrO6", "space_group": "R-3m", "property": "band gap", "method": {"name": "HSE06, without phonons or spin–orbit coupling", "program": "dft", "known_error": "In our tests HSE06 and r²SCAN disagreed on which magnets are half-metals, as on Co₂MnSi and Co₂FeSi, and we have no test of one spin's gap against measurement."}, "notes": ["HSE06 exaggerates a metal's splitting of the spins, and can make a half-metal of one that really has no such gap, or no moments.", "The calculation keeps the crystal's symmetry, so it could miss a gap that needs orbitals or charges to order, or atoms to pair."], "caution": "The crystal's structure or ground state is in some doubt; see the notes after the results.", "structure": {"cell": {"a": 8.342, "c": 7.274}, "sites": [["K", "3a", 0, 0, 0], ["Li", "18g", 0.3453, 0, 0.5], ["Zr", "3b", 0, 0, 0.5], ["O", "18h", 0.1245, 0.8755, 0.653]], "relaxed_in": "r²SCAN", "starting_structure": "a calculated one from the Open Quantum Materials Database"}, "values": {"band_gap_eV": 0.0, "gap_of_one_spin_eV": 6.53, "sizes_of_the_largest_moments_within_atomic_spheres_μB": {"O": 0.17}}, "ground_state": {"method": "r²SCAN", "program": "dft", "energy_above_hull_meV_per_atom": 50, "band_gap_eV": 0.0, "magnetic_order": "ferromagnetic"}, "notes_on_the_results": {"notes": ["It is a half-metal in HSE06: the majority spin has a gap of 6.53 eV, with the Fermi level about 0.4 eV above the gap's lower edge.", "In r²SCAN it is a half-metal too.", "The remaining notes are on the crystal's structure and ground state.", "DFT often gives a metal weak moments that the real one lacks, so this one's may not be real.", "The ground state's Fermi level lies about 0.3 eV below a gap of about 5.1 eV, with 1 hole between them for every 14 atoms. The crystal's carriers and moments are those of holes in its anions' p bands. A functional without exact exchange spreads such holes too far, and so can a hybrid on the same symmetric structure. A real crystal would probably trap them, on single anions or in bonds between two, and not be a magnetic metal."]}, "run_times": {"this_property": ["HSE06 single point with band energies (14 atoms, 5×5×5 k-mesh, bands at 10 k-points, spin-polarised): 81 s on 16 vCPUs (Intel Xeon)."]}}